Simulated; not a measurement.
{"formula": "Ag3InTiTe4", "space_group": "P-43m", "property": "refractive index and optical absorption", "method": {"name": "r²SCAN+rVV10 by independent particles, moved to HSE06's gap, without excitons, local fields, phonons or spin–orbit coupling", "program": "dft", "known_error": "In our tests on 54 crystals with direct gaps over 1.2 eV, it missed the refractive index measured below the gap by 3% on average, while Abbe numbers were about a quarter too high, and absorption near the edge was often only half the measured."}, "notes": ["If p, d or f levels of Te form a band edge, spin–orbit coupling mixes them, which can brighten a weak or forbidden transition, though not one that parity forbids.", "The onsets share the error of HSE06's gap. In our tests on nine compounds of Cu with an early transition metal, HSE06 was usually too wide, by 0.3 eV on average, and in two such oxides of Ag it was within 0.25.", "Coordinates of k are in the reciprocal axes of the conventional cell.", "The remaining notes are on the crystal's structure and ground state.", "r²SCAN+rVV10 puts Cu's and Ag's filled d levels too high, so such a compound's gap is typically 0.6 to 1.1 eV too narrow, and can close.", "With spin–orbit coupling a gap in r²SCAN+rVV10 is usually too narrow, so it needn't be nearer the real one than the gap without."], "caution": "Some of these results are doubtful; see the notes after them.", "values": {"refractive_index_at_long_wavelengths": 3.06, "electronic_permittivity": 9.37, "refractive_index_at_589_nm": 4.35, "abbe_number": null, "onset_of_direct_absorption_at_1_per_μm_eV": 1.9, "onset_above_band_gap_eV": 0.05, "onset_of_direct_absorption_at_10_per_μm_eV": 2.0, "direct_absorption_at_589_nm_per_μm": 9.1, "efficiency_of_an_ideal_solar_cell_0.5_μm_thick_by_direct_absorption_percent": 24.1}, "structure": {"cell": {"a": 6.628}, "sites": [["Ag", "3c", 0, 0.5, 0.5], ["In", "1a", 0, 0, 0], ["Ti", "1b", 0.5, 0.5, 0.5], ["Te", "4e", 0.2698, 0.2698, 0.2698]], "relaxed_in": "r²SCAN+rVV10", "starting_structure": "a calculated one from the Open Quantum Materials Database"}, "ground_state": {"method": "r²SCAN+rVV10", "program": "dft", "energy_above_hull_meV_per_atom": 150, "magnetic_order": "none"}, "notes_on_the_results": {"notes": ["Every transition is moved up by 0.49 eV, which makes the least direct gap 1.90 eV, as in HSE06. The band gap in HSE06 is 1.85 eV, and without phonons nothing is absorbed between the two.", "The transition across r²SCAN+rVV10's least direct gap, at a point near k = (0.5, 0.12, 0.02), is weak: its Kane energy 2|p|²/m is 0.17 eV, as a mean over polarisations. The first transition at that point whose mean Kane energy is 1 eV or more lies 1.43 eV higher.", "Up to 9 eV, the mean ε₂, smoothed by 0.1 eV, has peaks of 17 at 2.7 eV, 9.8 at 3.8 eV, 9.1 at 4.8 eV and 9.2 at 6.5 eV.", "Light of 589 nm lies above the direct gap, so the index there is the real part of a complex one, which we haven't tested and which can change fast with the wavelength. The index rises by 0.0206 from 656 to 486 nm, for an Abbe number of 164.1, which doesn't count, since the crystal absorbs at or near those wavelengths.", "Sunlight (AM1.5G) offers 18.3 mA/cm² above the band gap of 1.85 eV, of which a film 500 nm thick on a mirror, with no reflection at its front, absorbs 16.9 by direct transitions. With only the radiative loss of a perfect absorber with that gap, a film's efficiency would be 24.1%.", "Spin–orbit coupling, which is left out, narrows the least direct gap by 0.10 eV, and may move the onsets by as much."]}, "run_times": {"this_property": ["HSE06 single point with band energies, 2 runs (9 atoms, 54 k-points): 20 s (bands at 1 k-point) and 22 s (bands at 4 k-points) on 16 vCPUs (AMD EPYC).", "r²SCAN+rVV10 single point with independent-particle optics (9 atoms, 54 k-points, 129 bands, k·p interpolation between the k-points): 31 s on 4 vCPUs (AMD EPYC).", "r²SCAN+rVV10 single point with independent-particle optics (9 atoms, 54 k-points, 1 k-point for the optics, 21 empty bands): 29 s on 4 vCPUs (AMD EPYC).", "Together these used 15 vCPU-minutes."]}}